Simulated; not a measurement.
{"formula": "BeGeSb2", "space_group": "I-42d", "property": "Pockels effect", "method": {"name": "r²SCAN perturbation theory for χ⁽²⁾, the Raman tensors and the Born charges, and r²SCAN+rVV10 finite displacements for the vibrations at Γ, in a clamped cell at 0 K and at low optical frequency", "program": "The DFT code, with our own scripts for combining those by Veithen, Gonze and Ghosez's formula", "known_error": "The error of these figures isn't known, since our tests against measurement counted no such run."}, "notes": ["The remaining notes are on the crystal's structure and ground state.", "With spin–orbit coupling a gap in r²SCAN+rVV10 is usually too narrow, so it needn't be nearer the real one than the gap without."], "caution": "Some of these results are doubtful; see the notes after them.", "values": {"largest_r_pm_per_V": null, "largest_n3r_pm_per_V": null, "largest_n3r_over_the_permittivity_along_the_field_pm_per_V": null}, "structure": {"cell": {"a": 5.845, "c": 11.744}, "sites": [["Be", "4a", 0, 0, 0], ["Ge", "4b", 0, 0, 0.5], ["Sb", "8d", 0.22, 0.25, 0.125]], "relaxed_in": "r²SCAN+rVV10", "starting_structure": "a calculated one from the Alexandria database"}, "ground_state": {"method": "r²SCAN+rVV10", "program": "dft", "energy_above_hull_meV_per_atom": 15, "magnetic_order": "none"}, "notes_on_the_results": {"notes": ["This run failed a check, so its figures are only in these notes, as calculated, and aren't given as values. In r²SCAN+rVV10 the gap is only 0.17 eV, under our limit of 0.3 eV, below which a response of third order may be far off. In r²SCAN+rVV10 the least direct gap is only 0.57 eV, under our limit of 0.7 eV, below which a response of third order depends strongly on the gap, and may not be converged.", "The electrons' response keeps r²SCAN's own gap, which is about 0.2 eV on its k-mesh, though a mesh can miss the band edges. The cell is clamped, as above its acoustic resonances, so the part that a piezoelectric strain adds is left out.", "r in pm/V, with its electrons' and its ions' parts in brackets, and x, y and z along a, b and c: r₆₃ = −2.57 (−2.34, −0.23), r₄₁ = −2.53 (−2.42, −0.11), and symmetry gives the rest.", "The largest coefficient for any polarisation of the light and direction of the field is 2.94 pm/V, for light polarised at θ = 55° from z and φ = 45° from x, and a field at θ = 54° from z and φ = 45° from x. The clamped permittivity along that field is 14.7.", "Of that coefficient, taken as positive, the electrons give +2.76 pm/V and the ions +0.18. The ions' largest parts come from the vibrations at 102 cm⁻¹ (+0.36 pm/V, with its kinetic energy 90% on Sb), 109 cm⁻¹ (+0.25 pm/V, with 80% on Sb and 16% on Ge) and 233 cm⁻¹ (−0.12 pm/V, with 71% on Ge and 28% on Sb).", "The electrons' refractive index n at low frequency is 3.789 for light polarised across c and 3.730 along it. A field E changes the refractive index n by −n³rE/2.", "The product n³r reaches 157 pm/V, for about the same light and field as r.", "The ratio of n³r to the clamped permittivity along the field reaches 10.7 pm/V, for about the same light and field as r.", "Spin–orbit coupling, which this response leaves out, closes the crystal's calculated gap, and if it closes the real one these values don't hold.", "The remaining notes are on the crystal's structure and ground state.", "In r²SCAN+rVV10, a gap as narrow as this crystal's is often half the real one, or less."]}, "run_times": {"this_property": ["r²SCAN DFPT Raman tensors and χ⁽²⁾ with their ground state (8 atoms, 4×4×4 k-mesh, 11×11×11 k-mesh for the density and further k-points of its own for the field's response): 6.8 min on 16 vCPUs (AMD EPYC).", "r²SCAN+rVV10 finite-difference Γ-point phonons with their ground state (8 atoms, 200 k-points): 59 s on 16 vCPUs (AMD EPYC).", "r²SCAN DFPT permittivity and Born charges with their ground state (8 atoms, 200 k-points, further k-points of its own for the field's response): 77 s on 16 vCPUs (AMD EPYC).", "Together these used 2.4 vCPU-hours."]}}